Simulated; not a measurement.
{"formula": "Y2CuGa", "space_group": "P2_1/m", "property": "Bader charges", "method": {"name": "r²SCAN, with Bader's analysis of the density", "program": "our DFT code", "known_error": "In our tests on over 100 crystals, our DFT code's and VASP's mean charges of an element differed by 0.01 e in the median, and by about 0.3 e at most, in perchlorates, where our DFT code's match a calculation with all the electrons."}, "notes": ["A Bader charge is not an oxidation state: in a salt it's usually smaller, and in an alloy it also counts how the atoms share the space.", "Our own script averages the atoms' charges, and gives any maximum of the density on a bond between two like atoms of a non-metal or metalloid to those atoms.", "Electrons between the atoms, as in an electride, count as an atom's unless the density has a maximum there."], "caution": "The crystal's structure or ground state is in some doubt; see the notes after the results.", "values": {"mean_charges_e": {"Y": 1.56, "Cu": -1.44, "Ga": -1.69}, "mean_basin_volumes_Å3": {"Y": 17.8, "Cu": 25.6, "Ga": 30.1}}, "structure": {"cell": {"a": 5.873, "b": 4.279, "c": 7.705, "beta": 109.53}, "sites": [["Y", "2e", 0.2161, 0.25, 0.4388], ["Y", "2e", 0.2187, 0.25, 0.918], ["Cu", "2e", 0.6275, 0.25, 0.2844], ["Ga", "2e", 0.6578, 0.25, 0.7884]], "relaxed_in": "r²SCAN", "starting_structure": "a calculated one from the Alexandria database"}, "ground_state": {"method": "r²SCAN", "program": "our DFT code", "energy_above_hull_meV_per_atom": 29, "magnetic_order": "ferromagnetic", "kind_of_order_is_decided_in_this_method": false}, "notes_on_the_results": {"notes": ["The remaining notes are on the crystal's structure and ground state.", "DFT often gives a metal weak moments that the real one lacks, so this one's may not be real."]}, "run_times": {"this_property": ["Our DFT code, r²SCAN single point with Bader charges (8 atoms, 490 k-points, spin-polarised): 92 s on 16 vCPUs (Intel Xeon)."]}}